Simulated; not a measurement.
{"material": "amorphous W₅₇Cu₄₃", "nominal_atomic_percent": {"Cu": 43.0, "W": 57.0}, "how_its_cells_were_made": "The learned potential PET-MAD-S 1.6 cooled 6 melts of about 100 atoms (starting temperature 2400 to 2600 K) at 19 to 58 K/ps, with its pressure corrected to DFT's, to 45% of their starting temperature, and then to 300 K in a few ps. VASP, in r²SCAN at one k-point, without spin, then relaxed each glass's atoms and volume at 0 K. So fast a quench leaves more disorder than a real glass has, and the composition may really crystallise or unmix.", "caution": "Some of these results are doubtful; see the notes after them.", "cell": "Number 5 of 6. One cell's values scatter about the glass's.", "atoms_in_the_cell": {"Cu": 42, "W": 56}, "structure": {"method": "A learned potential's quench, relaxed in r²SCAN by VASP.", "cubic_cell_side_angstrom": 11.221, "positions_angstrom": {"Cu": [[2.19, 9.96, 7.52], [0.05, 8.21, 4.68], [1.29, 1.64, 9.93], [5.21, 6.27, 6.06], [10.73, 11.12, 9.97], [4.92, 3.01, 8.72], [3.77, 5.11, 8.19], [5.57, 1.39, 10.61], [3.71, 5.23, 10.7], [3.7, 9.33, 9.11], [4.54, 7.58, 10.5], [6.64, 1.33, 3.61], [9.56, 10.81, 1.11], [5.57, 1.84, 5.8], [8.7, 0.19, 3.36], [1.69, 10.45, 9.78], [5.76, 3.73, 11.21], [1.11, 7.86, 6.84], [3.97, 10.71, 11.15], [6.84, 9.92, 3.51], [2.77, 7.14, 8.69], [7.45, 6.79, 7.13], [0.72, 8.23, 9.42], [2.35, 3.1, 8.32], [6.93, 8.73, 5.63], [6.24, 4.3, 7.12], [9.01, 7.51, 5.42], [2.54, 8.8, 0.08], [2.75, 5.78, 6.15], [4.06, 3.76, 6.22], [5.63, 2.62, 2.02], [0.98, 4.07, 10.34], [10.92, 9.78, 7.87], [5.97, 3.58, 4.3], [2.38, 7.45, 4.26], [2.62, 5.07, 3.67], [0.64, 6.0, 5.17], [1.63, 4.94, 1.3], [3.43, 2.73, 10.7], [3.9, 4.17, 1.68], [3.47, 8.06, 6.51], [1.69, 6.56, 10.83]], "W": [[5.48, 7.9, 8.06], [8.09, 2.67, 6.54], [9.01, 6.78, 1.06], [9.65, 5.88, 3.58], [2.48, 9.66, 2.57], [1.36, 3.28, 5.92], [1.05, 0.05, 0.94], [6.02, 5.47, 9.36], [0.64, 5.45, 8.0], [10.49, 6.13, 10.17], [6.12, 9.85, 9.76], [4.47, 11.12, 4.19], [7.38, 4.65, 2.25], [9.32, 0.72, 7.92], [0.02, 8.69, 0.84], [4.94, 9.03, 1.76], [7.96, 9.56, 7.84], [8.78, 3.06, 3.78], [7.15, 7.33, 3.31], [1.64, 1.09, 3.91], [8.8, 4.97, 8.24], [3.31, 6.93, 1.75], [8.1, 0.27, 10.29], [4.98, 10.25, 6.77], [10.65, 3.08, 8.18], [9.41, 9.02, 10.13], [11.15, 10.5, 3.35], [1.63, 2.5, 1.29], [0.56, 6.82, 2.46], [3.64, 0.71, 8.86], [7.61, 5.23, 5.1], [2.15, 9.95, 5.09], [3.22, 1.21, 6.42], [9.34, 8.71, 3.01], [10.35, 1.52, 5.33], [3.69, 1.0, 1.91], [9.96, 7.33, 7.79], [3.61, 2.64, 3.93], [10.19, 4.28, 1.41], [5.07, 5.94, 3.47], [7.63, 7.3, 9.79], [6.32, 0.02, 1.35], [8.16, 4.7, 10.88], [7.5, 0.18, 5.71], [0.4, 3.82, 3.59], [7.99, 2.17, 1.06], [9.69, 10.08, 5.65], [10.15, 2.19, 10.84], [6.02, 6.33, 0.87], [0.82, 0.91, 7.34], [7.61, 2.74, 9.22], [4.7, 8.48, 4.29], [6.29, 0.78, 8.12], [7.56, 8.97, 0.94], [10.09, 4.48, 5.89], [10.51, 1.7, 2.34]]}}, "density": {"method": "The volume that VASP's r²SCAN gave after the learned potential's quench.", "known_error": "Against 31 measured amorphous metals it was 3% high on average, and its root-mean-square error in a change was 9%.", "g_per_cm3": 15.2}, "resistivity": {"method": "Calculated by the Kubo–Greenwood formula, in r²SCAN without spin, by our plane-wave PAW DFT code, at 500 eV on a shifted 3×3×3 mesh. The formula's delta function is broadened to a half-width of 0.1 eV at 1/e of its height. The conductivity is averaged over the axes. The structure is VASP's relaxed one, with no thermal motion, so the temperature enters only by the Fermi function. Spin–orbit coupling, localisation beyond the cell, and a real sample's impurities, voids and surfaces are left out.", "known_error": "It narrowly missed our bar on 93 measured amorphous metals with under 40% of Mn, Fe and Co. It was about 10% low on average, and the root-mean-square error of the logarithm was 26% (32% among films), against 53% for one constant. By a split made afterwards, the 71 that are based on transition metals give 21% against 28%, with 83% of clearly different pairs in the right order, where our bar is 85%. All ten that measure over 300 µΩ cm came out at 0.4 to 0.7 of that. Only one of the 93 held nitrogen, and none was a boride or phosphide of an early transition metal.", "cautions": ["Some of these results are doubtful; see the notes after them."], "at_300_k_microohm_cm": 155.0, "at_other_broadenings_microohm_cm": {"0.05 eV": 159.0, "0.2 eV": 152.0, "0.4 eV": 145.0}, "notes_on_the_results": {"cautions": ["In this cell, the program found no broadening at which the conductivity is level at 300 K.", "Among the checked alloys that were calculated at 100 to 200 µΩ cm, one constant did as well as this method (22%), so a small difference from another such alloy may not be real."]}}, "density_of_states": {"method": "Our sums over the same levels, in r²SCAN without spin, by our plane-wave PAW DFT code, each broadened by exp(−x²/s²) with s = 0.15 eV, and counting both spins.", "known_error": "It wasn't checked against measurements. A measured Sommerfeld coefficient is larger than the bare one, by the electrons' coupling to vibrations and spins.", "at_the_fermi_level_per_ev_and_atom": 0.57}, "notes_on_the_results": {"caution": ["Some or all of this alloy's cells have partly unmixed, into domains about as wide as a cell. So the values can depend on the cell's size, and needn't be a uniform glass's."]}, "run_times": ["r²SCAN ground state and Kubo–Greenwood sums in our DFT code (98 atoms): 342 s on 16 vCPUs (AMD EPYC)."]}